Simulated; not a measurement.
{"formula": "Nb3Mn8Ir", "space_group": "P3m1", "property": "altermagnetism and spin splitting", "method": {"name": "r²SCAN", "program": "dft", "known_error": "Its classing of a given order agreed with a second analysis for all 137 antiferromagnets in our tests, so it is as sure as the calculated order and structure."}, "notes": ["The values leave out spin–orbit coupling.", "The remaining notes are on the crystal's structure and ground state.", "A non-collinear magnetic order, of which none was calculated, may be lower.", "r²SCAN can give a metal moments that are too large, or that the real one lacks, and can choose the wrong order.", "r²SCAN's large moments on Mn made several metals' volumes over 5% too large in our tests."], "caution": "The crystal's structure or ground state is in some doubt; see the notes after the results.", "structure": {"cell": {"a": 4.988, "c": 7.952}, "sites": [["Nb", "1a", 0, 0, 0], ["Nb", "1a", 0, 0, 0.3598], ["Nb", "1b", "1/3", "2/3", 0.5118], ["Mn", "1c", "2/3", "1/3", 0.434], ["Mn", "1c", "2/3", "1/3", 0.9346], ["Mn", "3d", 0.4941, 0.5059, 0.183], ["Mn", "3d", 0.839, 0.161, 0.6871], ["Ir", "1b", "1/3", "2/3", 0.8697]], "relaxed_in": "r²SCAN", "starting_structure": "a calculated one from the Alexandria database"}, "values": {"is_altermagnet": false, "largest_spin_moment_within_a_sphere_μB": 3.08}, "ground_state": {"method": "r²SCAN", "program": "dft", "energy_above_hull_meV_per_atom": 68, "magnetic_order": "antiferromagnetic"}, "notes_on_the_results": {"notes": ["In the calculated order, spins are opposed in 2/3 of the Mn3–Mn3 pairs at 2.41 Å and in 2/3 of the Mn4–Mn4 pairs at 2.41 Å. An element's sites are numbered as they come in the structure. The real crystal's pattern can be another.", "It isn't an altermagnet, since a translation takes one spin's atoms to the other's, which makes the two spins' bands the same at every k-point. None of the orders that were searched is one.", "The remaining notes are on the crystal's structure and ground state.", "In its magnetic order, a distortion strains the crystal by up to 1.2% and shifts atoms by up to 0.08 Å, which is averaged out in the structure that is given."]}}